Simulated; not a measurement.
{"formula": "IrZn6", "space_group": "Fm-3m", "property": "Mössbauer parameters", "of": {"nucleus": "193Ir"}, "method": {"name": "r²SCAN", "program": "dft", "known_error": "In our tests its isomer shifts missed 7 measured ones by 0.12 mm/s on average, of a range of 2.5, but none was in an alloy."}, "notes": ["The parameters are for atoms at rest. They are calculated with harder PAW data than usual. Velocities are for the γ ray of 73 keV.", "The isomer shift is against Ir metal, from the density at the nucleus by a straight line that is fitted to the measured shifts of 7 sites. So few sites make the known error itself unsure, and five of them are complex ions, which we calculated in salts of our own choice.", "The values leave out spin–orbit coupling."], "caution": "The crystal's structure or ground state is in some doubt; see the notes after the results.", "values": {"sites": {"Ir": {"isomer_shift_mm_per_s": -1.15, "quadrupole_splitting_mm_per_s": 0}}}, "structure": {"cell": {"a": 7.479}, "sites": [["Ir", "4a", 0, 0, 0], ["Zn", "24d", 0, 0.25, 0.25]], "relaxed_in": "r²SCAN", "starting_structure": "a calculated one from the Open Quantum Materials Database"}, "ground_state": {"method": "r²SCAN", "program": "dft", "energy_above_hull_meV_per_atom": 49, "magnetic_order": "none"}, "notes_on_the_results": {"notes": ["By Löwdin's projections, Ir's d orbitals hold 8.60 electrons. These counts move charge from anions to cations, so they compare only between sites with like neighbours, and to about 0.03 electron.", "The remaining notes are on the crystal's structure and ground state.", "Another structure of this formula, one from Alexandria in space group Cmmm, lies 24 meV per atom below the crystal."]}, "run_times": {"this_property": ["r²SCAN single point with electric field gradients, 2 runs (7 atoms, 800 eV cutoff): 24 s (12×12×12 k-mesh) and 57 s (16×16×16 k-mesh) on 4 vCPUs (Intel Xeon).", "r²SCAN single point (7 atoms, 1,024 k-points): 8 s on 4 vCPUs (Intel Xeon).", "Together these used 5.9 vCPU-minutes."]}}